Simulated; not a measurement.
{"formula": "SrAgIn3", "space_group": "Cmcm", "property": "orbital make-up of the electronic states", "method": {"name": "r²SCAN, with Löwdin's projections of the states", "program": "our DFT code", "known_error": "In our tests on 61 crystals, our DFT code and VASP agreed within 0.05 eV on a centre and 1 point on a share nine times in ten, but another choice of orbitals often changes a share by 10 to 60% of itself, and typically moves a centre by 0.1 eV, or by 0.3 for an early metal's d and 0.7 for a metal's p."}, "notes": ["Our DFT code projects the states on free atoms' orbitals, made orthogonal by Löwdin's method, and our own script averages over energy, so counts and shares are approximate.", "A shell's centre is the mean energy of the middle 80% of its filled states, over all its element's atoms, and its marks are the means around their 10% and 90% points. Its count includes its share of the bonds, so a formally empty shell has one too.", "Energies are from the Fermi level, and states are counted down to −12 eV, or −17 for In 5s and In 5p. A shell may have gaps between its marks, so its centre is a mean and needn't be a level. Weight in a distant band can pull a mark far out, and the centre too.", "Densities of states are of both spins, and are converged to about 5%, except beside narrow peaks and in dips. Those at the Fermi level are averaged over about 0.1 eV, so beside a steep edge they take in its tail.", "The rest of the states lies in shells that aren't named, such as most elements' outer s, or in no orbital, as between the atoms. Most metals' empty p shells aren't projected on, so their neighbours' counts and shares take in part of that weight.", "The empty d shell of Sr is projected on for the shares, and not for the counts.", "The d shell of Sr is wide enough to take in part of the neighbours' states, so its weight at the Fermi level can be too high.", "These states are calculated without spin–orbit coupling, which would split In 5p."], "values": {"filled_shells": {"Ag 4d": {"electrons_per_atom": 9.8, "centre_eV": -5.17, "lower_mark_eV": -5.7, "upper_mark_eV": -4.4}, "In 5s": {"electrons_per_atom": 1.2, "centre_eV": -5.5, "lower_mark_eV": -8.5, "upper_mark_eV": -1.7}, "In 5p": {"electrons_per_atom": 2.4, "centre_eV": -2.67, "lower_mark_eV": -6.8, "upper_mark_eV": -0.5}}, "states_at_the_fermi_level_per_eV_per_atom": 0.36, "mean_states_per_eV_per_atom_in_ranges_from_the_fermi_level": {"−1.5 to 0 eV": 0.47, "−0.3 to 0 eV": 0.4, "0 to 0.3 eV": 0.34, "0 to 1.5 eV": 0.28}, "shares_at_the_fermi_level_percent": {"In 5p": 61, "Sr 4d": 20, "In 5s": 9, "Ag 4d": 2, "the rest": 7}, "states_at_the_fermi_level_per_eV_per_atom_of_its_element": {"Sr 4d": 0.37, "Ag 4d": 0.044, "In 5s": 0.055, "In 5p": 0.37}}, "structure": {"cell": {"a": 6.564, "b": 12.453, "c": 6.537}, "sites": [["Sr", "4c", 0, 0.2484, 0.25], ["Ag", "4c", 0, 0.6369, 0.25], ["In", "4c", 0, 0.8541, 0.25], ["In", "8e", 0.2579, 0, 0]], "relaxed_in": "r²SCAN", "starting_structure": "a calculated one from the Alexandria database"}, "ground_state": {"method": "r²SCAN", "program": "our DFT code", "energy_above_hull_meV_per_atom": 0, "magnetic_order": "none"}, "notes_on_the_results": {"notes": ["Within 1.5 eV of the Fermi level the density of states, per eV and atom and averaged over about 0.1 eV, is highest (0.56) at −0.80 eV. It stays above half of that from −2.73 to +0.53 eV, which reaches beyond those 1.5 eV. Within 1.5 eV of the Fermi level it is lowest (0.23) at +0.70 eV."]}, "run_times": {"this_property": ["Our DFT code, r²SCAN single point with density of states, 2 runs (10 atoms, 6×6×6 k-mesh, 1,440-point k-mesh for the density of states): 33 to 37 s each on 16 vCPUs (AMD EPYC).", "Of these, the runs added for the analysis of the shells (methods run: r²SCAN) used 9.9 vCPU-minutes.", "Of these, the runs added for the analysis of the Fermi level (methods run: r²SCAN) used 8.8 vCPU-minutes.", "A calculation may also rest on runs that weren't added for it."]}}